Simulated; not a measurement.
{"pair": "La–Tl", "atomic_numbers": [57, 81], "series": ["Short-range repulsion between La and another atom", "Short-range repulsion between Tl and another atom"], "about": "The energy of two neutral atoms as they're pushed together, over that of the separate atoms in the same method. It sets how an ion scatters and slows in plasma etching, sputtering and implantation. Each value is that of the lowest electronic state found with the nuclei at rest. A real collision can be too fast to stay in that state, and can eject electrons, and in a solid the neighbours change the last few eV.", "method": "All-electron calculations in PySCF, spin-unrestricted, with scalar relativity (spin-free X2C), Gaussian nuclei, density fitting and no spin–orbit coupling. The basis is Dyall's uncontracted all-electron triple-zeta one, to which we added even-tempered diffuse functions, and d and f functions in its gaps. It has no counterpoise correction. Of the functionals, r²SCAN is the main one, and only ωB97M-V has a term for dispersion.", "search": "At each distance r²SCAN searched the spins and the numbers of filled σ, π, δ and φ orbitals, in the like double-zeta basis, with real orbitals and the symmetry C2v. It moved one electron at a time, tried the neighbouring distances' configurations and orbitals, and tried opposite spins on the two atoms. The other methods ranked up to twelve of its configurations within 2 eV of its lowest, in that basis. Its own lowest few and each of theirs were then run in the triple-zeta basis, where each method gives its lowest. They all start from r²SCAN's orbitals, so they can miss a state that it puts higher or lacks, as where Hartree–Fock would part the two spins further, or slide into another of the same symmetry. No solution's stability was tested, so one may be a saddle point, and too high. For each free atom, up to eight within 2 eV were run in every method. A d-block atom was also run from every high-spin filling of its s and d orbitals, and of their hybrids. Under about 100 eV, Hartree–Fock then made a like search of its own for the pair, and gives the lower of its two results. MP2 and CCSD(T) weren't run on that search's states.", "correlated_methods": "CCSD(T) is unrestricted MP2 in the triple-zeta basis, plus the difference between CCSD(T) and MP2 in the double-zeta one, without its highest empty orbitals. For the pair it's the lowest over the configurations that are lowest in r²SCAN, ωB97M-V or MP2. A run with an amplitude over 0.6 has broken down, and isn't counted, for the pair or for an atom. CCSD(T) also needs the same Hartree–Fock determinant in both bases. So under 100 eV it isn't given where a jump in the difference between their MP2 correlation energies suggests otherwise, as at about 0.2% of points. MP2 and CCSD(T) correlate the outer 24 of the 138 electrons, and are given only at distances where a gap still lies between those and the rest. In MP2 tests of four heavy pairs that freeze shallow shells, that raised the repulsion by up to 4% at 20 to 110 eV, and by up to 16% at a few eV.", "formulas": "ZBL, Kr–C and Molière aren't calculations of this pair. They're the general screened Coulomb formulas that simulators of sputtering and implantation use, with the last two on Firsov's screening length, as in SDTrimSP's manual (Mutzke et al., report IPP 2019-02).", "numerical_checks": "A sample of 89 pairs was searched again, about twice as widely. Atoms with open d shells are the hardest to search, and there is one such atom in 39 of those pairs, and two in 14. Of the sample's 1845 distances, the second search was over 0.05 eV lower at 5 (at worst by 0.08 eV, for Mg–La at 2.2 Å, or 4% of its energy of 2.11 eV), and the first at 4 (at worst by 0.12 eV, for Br–Zr at 2 Å, or 7.1% of its energy of -1.67 eV). At 24 test geometries of 12 pairs, a much finer grid, exact integrals on the same density, and dropping fewer nearly dependent functions each moved r²SCAN's repulsion by at most 0.004 eV, and at most 0.7%.", "lab_check": "This sort of pair hasn't been checked against measurements, which we have only for pairs of noble gases. Pairs of noble gases missed our check against 26 curves of 14 pairs, which were fitted to the scattering of fast beams between 1954 and 1974, and mostly come from one review (Leonas, Sov. Phys. Usp. 15, 266 (1973)). At the middles of those curves, from 0.4 to 78 eV, r²SCAN's closest approach is off by a mean 5.4% (the mark was 5%, the signed mean is +3.7% and the worst 13%), CCSD(T)'s by 5.4% and the ZBL formula's by 9.7%. In its changes between pairs, of a mean 0.61 Å, r²SCAN is off by 21% (the mark was a third), with the right sign in 219 of the 222 over 0.1 Å.", "doubts": ["CCSD(T) puts the free La atom's configuration that is lowest in r²SCAN 0.4 eV over another. So the two methods' curves end in unlike atoms, and r²SCAN's last few eV are less sure, as are the formulas' errors against them.", "All the methods lack spin–orbit coupling, which is strong in Tl. In rough tests of six pairs with W, Pt, Pb or Bi (smeared r²SCAN without spin, in the double-zeta basis), it raised the repulsion by 8 to 48% at 2 to 5 eV, and moved it by up to 5% near 35 eV, and by at most 0.6% over 200 eV. So the last few eV are probably too low, and the free atom's spin needn't be the real one's.", "Some of these results are doubtful; see the notes after them."], "free_atoms_in_r²SCAN": {"La": {"spin": 3, "highest_filled_level_eV": -2.94, "spin_in_other_methods": {"LDA": 1, "PBE0": 1, "ωB97M-V": 1, "MP2": 1, "CCSD(T)": 1}}, "Tl": {"spin": 1, "highest_filled_level_eV": -2.89}}, "energies_eV": [{"distance_Å": 0.4, "r²SCAN": 9500.5, "LDA": 9476.9, "PBE0": 9495.8, "ωB97M-V": 9500.2, "Hartree–Fock": 9516.9, "ZBL": 10665.5, "Kr–C": 9101.5, "Molière": 11141.2}, {"distance_Å": 0.45, "r²SCAN": 6674.0, "LDA": 6654.2, "PBE0": 6670.9, "ωB97M-V": 6674.8, "Hartree–Fock": 6691.2, "MP2": 6683.2, "CCSD(T)": 6685.4, "ZBL": 7490.2, "Kr–C": 6299.6, "Molière": 8004.6}, {"distance_Å": 0.5, "r²SCAN": 4842.4, "LDA": 4825.0, "PBE0": 4840.7, "ωB97M-V": 4844.2, "Hartree–Fock": 4862.4, "MP2": 4853.3, "CCSD(T)": 4856.1, "ZBL": 5381.7, "Kr–C": 4460.5, "Molière": 5836.2}, {"distance_Å": 0.6, "r²SCAN": 2671.5, "LDA": 2656.2, "PBE0": 2671.4, "ωB97M-V": 2674.6, "Hartree–Fock": 2698.4, "MP2": 2680.5, "CCSD(T)": 2687.5, "ZBL": 2928.9, "Kr–C": 2359.0, "Molière": 3201.8}, {"distance_Å": 0.7, "r²SCAN": 1545.6, "LDA": 1533.3, "PBE0": 1546.0, "ωB97M-V": 1548.6, "Hartree–Fock": 1568.0, "MP2": 1552.6, "CCSD(T)": 1558.8, "ZBL": 1680.8, "Kr–C": 1315.3, "Molière": 1809.6}, {"distance_Å": 0.8, "r²SCAN": 941.7, "LDA": 930.8, "PBE0": 941.9, "ωB97M-V": 944.1, "Hartree–Fock": 960.4, "MP2": 946.7, "CCSD(T)": 951.2, "ZBL": 1003.7, "Kr–C": 761.1, "Molière": 1044.5}, {"distance_Å": 0.9, "r²SCAN": 586.6, "LDA": 578.3, "PBE0": 586.5, "ωB97M-V": 588.2, "Hartree–Fock": 601.2, "MP2": 591.7, "CCSD(T)": 594.3, "ZBL": 618.9, "Kr–C": 452.2, "Molière": 612.5}, {"distance_Å": 1.0, "r²SCAN": 370.3, "LDA": 364.0, "PBE0": 370.2, "ωB97M-V": 371.5, "Hartree–Fock": 381.6, "MP2": 374.4, "CCSD(T)": 375.9, "ZBL": 392.1, "Kr–C": 273.9, "Molière": 363.7}, {"distance_Å": 1.1, "r²SCAN": 237.4, "LDA": 232.3, "PBE0": 237.4, "ωB97M-V": 238.2, "Hartree–Fock": 246.9, "MP2": 239.9, "CCSD(T)": 241.5, "ZBL": 254.5, "Kr–C": 168.2, "Molière": 218.2}, {"distance_Å": 1.2, "r²SCAN": 155.8, "LDA": 151.7, "PBE0": 155.9, "ωB97M-V": 156.5, "Hartree–Fock": 163.6, "MP2": 157.7, "CCSD(T)": 159.1, "ZBL": 168.8, "Kr–C": 104.5, "Molière": 131.9}, {"distance_Å": 1.3, "r²SCAN": 104.6, "LDA": 101.2, "PBE0": 104.7, "ωB97M-V": 105.2, "Hartree–Fock": 111.1, "MP2": 105.9, "CCSD(T)": 107.2, "ZBL": 114.1, "Kr–C": 65.44, "Molière": 80.35}, {"distance_Å": 1.4, "r²SCAN": 71.48, "LDA": 68.54, "PBE0": 71.62, "ωB97M-V": 71.93, "Hartree–Fock": 77.07, "MP2": 72.39, "CCSD(T)": 73.55, "ZBL": 78.55, "Kr–C": 41.27, "Molière": 49.23}, {"distance_Å": 1.5, "r²SCAN": 49.41, "LDA": 46.87, "PBE0": 49.51, "ωB97M-V": 49.75, "Hartree–Fock": 54.25, "MP2": 49.94, "CCSD(T)": 51.03, "ZBL": 54.92, "Kr–C": 26.18, "Molière": 30.31}, {"distance_Å": 1.6, "r²SCAN": 34.3, "LDA": 32.08, "PBE0": 34.34, "ωB97M-V": 34.53, "Hartree–Fock": 38.57, "MP2": 34.54, "CCSD(T)": 35.57, "ZBL": 38.95, "Kr–C": 16.68, "Molière": 18.75}, {"distance_Å": 1.8, "r²SCAN": 16.25, "LDA": 14.49, "PBE0": 16.26, "ωB97M-V": 16.37, "Hartree–Fock": 19.82, "MP2": 16.24, "CCSD(T)": 17.15, "ZBL": 20.3, "Kr–C": 6.858, "Molière": 7.256}, {"distance_Å": 2.0, "r²SCAN": 7.221, "LDA": 5.777, "PBE0": 7.214, "ωB97M-V": 7.293, "Hartree–Fock": 10.17, "MP2": 7.093, "CCSD(T)": 7.868, "ZBL": 10.99, "Kr–C": 2.855, "Molière": 2.843}, {"distance_Å": 2.2, "r²SCAN": 2.773, "LDA": 1.564, "PBE0": 2.741, "ωB97M-V": 2.81, "Hartree–Fock": 5.065, "MP2": 2.533, "CCSD(T)": 3.183, "ZBL": 6.119, "Kr–C": 1.201, "Molière": 1.125}, {"distance_Å": 2.4, "r²SCAN": 0.495, "LDA": -0.484, "PBE0": 0.533, "ωB97M-V": 0.726, "Hartree–Fock": 2.153, "MP2": 0.392, "CCSD(T)": 0.918, "ZBL": 3.478, "Kr–C": 0.509, "Molière": 0.449}, {"distance_Å": 2.6, "r²SCAN": -0.783, "LDA": -1.453, "PBE0": -0.708, "ωB97M-V": -0.286, "Hartree–Fock": 0.59, "MP2": -0.663, "CCSD(T)": -0.267, "ZBL": 2.007, "Kr–C": 0.218, "Molière": 0.18}, {"distance_Å": 2.8, "r²SCAN": -1.379, "LDA": -1.936, "PBE0": -1.296, "ωB97M-V": -0.834, "Hartree–Fock": -0.141, "MP2": -1.223, "CCSD(T)": -0.909, "ZBL": 1.171, "Kr–C": 0.093, "Molière": 0.073}], "closest_approach": {"about": "The turning point of a head-on collision with that energy in the centre-of-mass frame, by interpolating each method's energies.", "values": [{"energy_eV": 1, "distance_Å": {"r²SCAN": 2.344, "LDA": 2.243, "PBE0": 2.346, "ωB97M-V": 2.364, "Hartree–Fock": 2.534, "MP2": 2.327, "CCSD(T)": 2.39, "ZBL": 2.859, "Kr–C": 2.243, "Molière": 2.226}, "formulas'_errors_in_%_of_r²SCAN's_distance": {"ZBL": 22.0, "Kr–C": -4.3, "Molière": -5.1}, "of_the_methods_but_Hartree–Fock": {"spread_in_%_of_r²SCAN's_distance": 6.3, "against_ZBL": "all stop the atoms closer together"}}, {"energy_eV": 3, "distance_Å": {"r²SCAN": 2.186, "LDA": 2.114, "PBE0": 2.183, "ωB97M-V": 2.187, "Hartree–Fock": 2.329, "MP2": 2.171, "CCSD(T)": 2.212, "ZBL": 2.453, "Kr–C": 1.989, "Molière": 1.988}, "formulas'_errors_in_%_of_r²SCAN's_distance": {"ZBL": 12.2, "Kr–C": -9.0, "Molière": -9.0}, "of_the_methods_but_Hartree–Fock": {"spread_in_%_of_r²SCAN's_distance": 4.5, "against_ZBL": "all stop the atoms closer together"}}, {"energy_eV": 10, "distance_Å": {"r²SCAN": 1.922, "LDA": 1.885, "PBE0": 1.922, "ωB97M-V": 1.924, "Hartree–Fock": 2.005, "MP2": 1.92, "CCSD(T)": 1.94, "ZBL": 2.032, "Kr–C": 1.715, "Molière": 1.732}, "formulas'_errors_in_%_of_r²SCAN's_distance": {"ZBL": 5.7, "Kr–C": -10.8, "Molière": -9.9}, "of_the_methods_but_Hartree–Fock": {"spread_in_%_of_r²SCAN's_distance": 2.9, "against_ZBL": "all stop the atoms closer together"}}, {"energy_eV": 30, "distance_Å": {"r²SCAN": 1.636, "LDA": 1.617, "PBE0": 1.637, "ωB97M-V": 1.638, "Hartree–Fock": 1.675, "MP2": 1.638, "CCSD(T)": 1.647, "ZBL": 1.679, "Kr–C": 1.47, "Molière": 1.502}, "formulas'_errors_in_%_of_r²SCAN's_distance": {"ZBL": 2.6, "Kr–C": -10.2, "Molière": -8.2}, "of_the_methods_but_Hartree–Fock": {"spread_in_%_of_r²SCAN's_distance": 1.8, "against_ZBL": "all stop the atoms closer together"}}, {"energy_eV": 100, "distance_Å": {"r²SCAN": 1.312, "LDA": 1.303, "PBE0": 1.312, "ωB97M-V": 1.313, "Hartree–Fock": 1.328, "MP2": 1.315, "CCSD(T)": 1.318, "ZBL": 1.335, "Kr–C": 1.209, "Molière": 1.256}, "formulas'_errors_in_%_of_r²SCAN's_distance": {"ZBL": 1.8, "Kr–C": -7.8, "Molière": -4.3}, "of_the_methods_but_Hartree–Fock": {"spread_in_%_of_r²SCAN's_distance": 1.2, "against_ZBL": "all stop the atoms closer together"}}, {"energy_eV": 300, "distance_Å": {"r²SCAN": 1.047, "LDA": 1.043, "PBE0": 1.047, "ωB97M-V": 1.048, "Hartree–Fock": 1.055, "MP2": 1.049, "CCSD(T)": 1.05, "ZBL": 1.061, "Kr–C": 0.982, "Molière": 1.037}, "formulas'_errors_in_%_of_r²SCAN's_distance": {"ZBL": 1.4, "Kr–C": -6.2, "Molière": -0.9}, "of_the_methods_but_Hartree–Fock": {"spread_in_%_of_r²SCAN's_distance": 0.7, "against_ZBL": "all stop the atoms closer together"}}, {"energy_eV": 1000, "distance_Å": {"r²SCAN": 0.788, "LDA": 0.785, "PBE0": 0.788, "ωB97M-V": 0.788, "Hartree–Fock": 0.792, "MP2": 0.789, "CCSD(T)": 0.79, "ZBL": 0.801, "Kr–C": 0.749, "Molière": 0.808}, "formulas'_errors_in_%_of_r²SCAN's_distance": {"ZBL": 1.7, "Kr–C": -4.8, "Molière": 2.6}, "of_the_methods_but_Hartree–Fock": {"spread_in_%_of_r²SCAN's_distance": 0.5, "against_ZBL": "all stop the atoms closer together"}}, {"energy_eV": 3000, "distance_Å": {"r²SCAN": 0.58, "LDA": 0.579, "PBE0": 0.58, "ωB97M-V": 0.58, "Hartree–Fock": 0.581, "MP2": 0.58, "CCSD(T)": 0.581, "ZBL": 0.596, "Kr–C": 0.561, "Molière": 0.611}, "formulas'_errors_in_%_of_r²SCAN's_distance": {"ZBL": 2.8, "Kr–C": -3.2, "Molière": 5.4}, "of_the_methods_but_Hartree–Fock": {"spread_in_%_of_r²SCAN's_distance": 0.3, "against_ZBL": "all stop the atoms closer together"}}]}, "momentum_transfer_cross_section": {"about": "The classical scattering integral of 1 − cos θ over the impact area, at that energy in the centre-of-mass frame, by our own quadrature. A calculated curve counts only where it's positive, so the pair's attraction is left out. The nuclear stopping is the energy that the moving atom loses to one at rest, integrated over the impact area, and so is that area times half its loss in a head-on collision. It's for the elements' mean masses, and leaves out electronic stopping.", "values": [{"energy_eV": 100, "area_Å²": {"r²SCAN": 6.22, "LDA": 6.13, "PBE0": 6.23, "ωB97M-V": 6.24, "Hartree–Fock": 6.41, "MP2": 6.26, "CCSD(T)": 6.29, "ZBL": 6.4, "Kr–C": 5.16, "Molière": 5.5}, "formulas'_errors_in_%_of_r²SCAN's_area": {"ZBL": 2.8, "Kr–C": -17.2, "Molière": -11.7}, "nuclear_stopping": {"La on Tl": {"energy_in_the_laboratory_eV": 168, "eV_Å²": {"r²SCAN": 504.0, "ZBL": 518.0}}, "Tl on La": {"energy_in_the_laboratory_eV": 247, "eV_Å²": {"r²SCAN": 741.0, "ZBL": 762.0}}}}, {"energy_eV": 300, "area_Å²": {"r²SCAN": 4.0, "LDA": 3.97, "PBE0": 4.0, "ωB97M-V": 4.01, "Hartree–Fock": 4.07, "MP2": 4.02, "CCSD(T)": 4.03, "ZBL": 4.11, "Kr–C": 3.48, "Molière": 3.83}, "formulas'_errors_in_%_of_r²SCAN's_area": {"ZBL": 2.7, "Kr–C": -13.1, "Molière": -4.2}, "nuclear_stopping": {"La on Tl": {"energy_in_the_laboratory_eV": 504, "eV_Å²": {"r²SCAN": 971.0, "ZBL": 998.0}}, "Tl on La": {"energy_in_the_laboratory_eV": 741, "eV_Å²": {"r²SCAN": 1430.0, "ZBL": 1470.0}}}}, {"energy_eV": 1000, "area_Å²": {"r²SCAN": 2.34, "LDA": 2.33, "PBE0": 2.34, "ωB97M-V": 2.34, "Hartree–Fock": 2.36, "MP2": 2.35, "CCSD(T)": 2.35, "ZBL": 2.4, "Kr–C": 2.09, "Molière": 2.4}, "formulas'_errors_in_%_of_r²SCAN's_area": {"ZBL": 2.6, "Kr–C": -10.5, "Molière": 2.7}, "nuclear_stopping": {"La on Tl": {"energy_in_the_laboratory_eV": 1680, "eV_Å²": {"r²SCAN": 1890.0, "ZBL": 1940.0}}, "Tl on La": {"energy_in_the_laboratory_eV": 2471, "eV_Å²": {"r²SCAN": 2790.0, "ZBL": 2860.0}}}}, {"energy_eV": 3000, "area_Å²": {"r²SCAN": 1.31, "LDA": 1.31, "PBE0": 1.31, "ωB97M-V": 1.31, "Hartree–Fock": 1.32, "MP2": 1.32, "CCSD(T)": 1.32, "ZBL": 1.37, "Kr–C": 1.21, "Molière": 1.43}, "formulas'_errors_in_%_of_r²SCAN's_area": {"ZBL": 4.6, "Kr–C": -7.5, "Molière": 9.3}, "nuclear_stopping": {"La on Tl": {"energy_in_the_laboratory_eV": 5039, "eV_Å²": {"r²SCAN": 3190.0, "ZBL": 3330.0}}, "Tl on La": {"energy_in_the_laboratory_eV": 7414, "eV_Å²": {"r²SCAN": 4690.0, "ZBL": 4910.0}}}}]}, "electronic_states": {"about": "In r²SCAN. The screening is the energy as a share of the bare nuclei's repulsion. The spin is the excess of electrons with one spin over those with the other, or 2S. Where S² is well over S(S + 1), the determinant mixes several spin states, and its spin needn't be the true ground state's. Other methods' spins are given where their lowest configuration's differs. A dipole is positive if the second atom's end is. The next configuration's energy is over the lowest's, and is given only where one that was run lies within 1 eV. It has to differ in its numbers of σ, π, δ or φ electrons, or of doubly filled orbitals.", "values": [{"distance_Å": 0.4, "screening": 0.0572, "electrons": "46 σ, 56 π, 28 δ, 8 φ", "spin": 0, "S²": 0.0, "highest_filled_level_eV": -5.49, "dipole_D": -4.48, "starts_tried": 4}, {"distance_Å": 0.45, "screening": 0.0452, "electrons": "46 σ, 56 π, 28 δ, 8 φ", "spin": 0, "S²": 0.0, "highest_filled_level_eV": -4.43, "dipole_D": -5.78, "starts_tried": 5}, {"distance_Å": 0.5, "screening": 0.0364, "electrons": "46 σ, 56 π, 28 δ, 8 φ", "spin": 0, "S²": 0.0, "highest_filled_level_eV": -4.31, "dipole_D": -5.32, "starts_tried": 7}, {"distance_Å": 0.6, "screening": 0.0241, "electrons": "46 σ, 56 π, 28 δ, 8 φ", "spin": 0, "S²": 0.0, "highest_filled_level_eV": -5.33, "dipole_D": -2.33, "starts_tried": 13}, {"distance_Å": 0.7, "screening": 0.0163, "electrons": "47 σ, 57 π, 28 δ, 6 φ", "spin": 4, "S²": 6.01, "highest_filled_level_eV": -3.24, "dipole_D": 0.06, "spin_in_other_methods": {"Hartree–Fock": 6}, "next_configuration_eV": 0.42, "starts_tried": 31}, {"distance_Å": 0.8, "screening": 0.0113, "electrons": "50 σ, 56 π, 28 δ, 4 φ", "spin": 0, "S²": 0.0, "highest_filled_level_eV": -3.43, "dipole_D": 1.06, "spin_in_other_methods": {"Hartree–Fock": 4}, "next_configuration_eV": 0.34, "starts_tried": 38}, {"distance_Å": 0.9, "screening": 0.00794, "electrons": "51 σ, 57 π, 26 δ, 4 φ", "spin": 4, "S²": 6.01, "highest_filled_level_eV": -2.97, "dipole_D": 0.52, "next_configuration_eV": 0.12, "starts_tried": 29}, {"distance_Å": 1.0, "screening": 0.00557, "electrons": "50 σ, 60 π, 24 δ, 4 φ", "spin": 0, "S²": 0.87, "highest_filled_level_eV": -3.16, "dipole_D": -1.41, "spin_in_other_methods": {"ωB97M-V": 2, "Hartree–Fock": 2, "MP2": 2, "CCSD(T)": 2}, "next_configuration_eV": 0.02, "starts_tried": 27}, {"distance_Å": 1.1, "screening": 0.00393, "electrons": "50 σ, 60 π, 24 δ, 4 φ", "spin": 0, "S²": 0.0, "highest_filled_level_eV": -3.29, "dipole_D": -2.75, "next_configuration_eV": 0.7, "starts_tried": 18}, {"distance_Å": 1.2, "screening": 0.00281, "electrons": "50 σ, 60 π, 24 δ, 4 φ", "spin": 0, "S²": 0.0, "highest_filled_level_eV": -3.49, "dipole_D": -4.3, "next_configuration_eV": 1.0, "starts_tried": 15}, {"distance_Å": 1.3, "screening": 0.00204, "electrons": "50 σ, 60 π, 24 δ, 4 φ", "spin": 0, "S²": 0.0, "highest_filled_level_eV": -3.56, "dipole_D": -5.54, "next_configuration_eV": 0.99, "starts_tried": 15}, {"distance_Å": 1.4, "screening": 0.00151, "electrons": "50 σ, 60 π, 24 δ, 4 φ", "spin": 0, "S²": 0.0, "highest_filled_level_eV": -3.54, "dipole_D": -6.44, "next_configuration_eV": 0.77, "starts_tried": 15}, {"distance_Å": 1.5, "screening": 0.00111, "electrons": "50 σ, 60 π, 24 δ, 4 φ", "spin": 0, "S²": 0.0, "highest_filled_level_eV": -3.48, "dipole_D": -7.03, "next_configuration_eV": 0.55, "starts_tried": 15}, {"distance_Å": 1.6, "screening": 0.000825, "electrons": "50 σ, 60 π, 24 δ, 4 φ", "spin": 0, "S²": 0.0, "highest_filled_level_eV": -3.39, "dipole_D": -7.36, "next_configuration_eV": 0.41, "starts_tried": 15}, {"distance_Å": 1.8, "screening": 0.00044, "electrons": "50 σ, 60 π, 24 δ, 4 φ", "spin": 0, "S²": 0.0, "highest_filled_level_eV": -3.17, "dipole_D": -7.45, "next_configuration_eV": 0.33, "starts_tried": 17}, {"distance_Å": 2.0, "screening": 0.000217, "electrons": "50 σ, 60 π, 24 δ, 4 φ", "spin": 0, "S²": 0.0, "highest_filled_level_eV": -2.98, "dipole_D": -7.19, "spin_in_other_methods": {"Hartree–Fock": 2}, "next_configuration_eV": 0.19, "starts_tried": 19}, {"distance_Å": 2.2, "screening": 9.18e-05, "electrons": "50 σ, 60 π, 24 δ, 4 φ", "spin": 0, "S²": 0.0, "highest_filled_level_eV": -2.84, "dipole_D": -6.9, "spin_in_other_methods": {"Hartree–Fock": 2}, "next_configuration_eV": 0.01, "starts_tried": 20}, {"distance_Å": 2.4, "screening": 1.79e-05, "electrons": "51 σ, 59 π, 24 δ, 4 φ", "spin": 2, "S²": 2.02, "highest_filled_level_eV": -3.31, "dipole_D": -2.16, "spin_in_other_methods": {"Hartree–Fock": 4, "MP2": 0}, "next_configuration_eV": 0.07, "starts_tried": 21}, {"distance_Å": 2.6, "screening": -3.06e-05, "electrons": "52 σ, 58 π, 24 δ, 4 φ", "spin": 4, "S²": 6.01, "highest_filled_level_eV": -3.19, "dipole_D": -2.95, "next_configuration_eV": 0.16, "starts_tried": 20}, {"distance_Å": 2.8, "screening": -5.81e-05, "electrons": "52 σ, 58 π, 24 δ, 4 φ", "spin": 4, "S²": 6.01, "highest_filled_level_eV": -3.14, "dipole_D": -3.28, "next_configuration_eV": 0.15, "starts_tried": 21}]}, "convergence_with_the_basis": [{"distance_Å": 0.6, "r²SCAN_eV": {"double_zeta": 2734.5, "triple_zeta": 2671.5, "quadruple_zeta": 2655.2}, "triple_over_quadruple_in_%": 0.6}, {"distance_Å": 1.1, "r²SCAN_eV": {"double_zeta": 244.6, "triple_zeta": 237.4, "quadruple_zeta": 235.7}, "triple_over_quadruple_in_%": 0.7}, {"distance_Å": 1.6, "r²SCAN_eV": {"double_zeta": 34.94, "triple_zeta": 34.3, "quadruple_zeta": 33.86}, "triple_over_quadruple_in_%": 1.3}, {"distance_Å": 2.2, "r²SCAN_eV": {"double_zeta": 2.809, "triple_zeta": 2.773, "quadruple_zeta": 2.713}, "triple_over_quadruple_in_%": 2.2}], "against_VASP": {"about": "How close VASP's PAW files can come. These are other runs than those above: r²SCAN without spin and with Fermi smearing of 0.3 eV, for the pair and its atoms, so that both codes treat spin and occupations alike. The values are free energies. VASP had its PBE-made files, a cubic box of 11 Å and the stated cutoff. Its error is against PySCF with all electrons, and includes those of its frozen cores, its overlapping spheres, its cutoff and its box, and that of PySCF's basis. The box's reached 3.5% in tests with Cs, at 3 eV. VASP's error is given as a percentage only where the all-electron repulsion is over 3 eV. A null is a run that didn't converge or finish, as VASP's may not where its spheres overlap far.", "values": [{"distance_Å": 1.1, "all_electrons_eV": 237.7, "VASP_eV": {"La_s and Tl at 400 eV": 52.5, "La and Tl_d at 400 eV": 184.2, "La_GW and Tl_sv_GW at 900 eV": 228.9}, "error_in_%": {"La_s and Tl at 400 eV": -77.9, "La and Tl_d at 400 eV": -22.5, "La_GW and Tl_sv_GW at 900 eV": -3.7}}, {"distance_Å": 1.2, "all_electrons_eV": 156.2, "VASP_eV": {"La_s and Tl at 400 eV": 40.89, "La and Tl_d at 400 eV": 135.8, "La_GW and Tl_sv_GW at 900 eV": 157.2}, "error_in_%": {"La_s and Tl at 400 eV": -73.8, "La and Tl_d at 400 eV": -13.1, "La_GW and Tl_sv_GW at 900 eV": 0.6}}, {"distance_Å": 1.3, "all_electrons_eV": 105.0, "VASP_eV": {"La_s and Tl at 400 eV": 32.87, "La and Tl_d at 400 eV": 101.5, "La_GW and Tl_sv_GW at 900 eV": 107.5}, "error_in_%": {"La_s and Tl at 400 eV": -68.7, "La and Tl_d at 400 eV": -3.4, "La_GW and Tl_sv_GW at 900 eV": 2.4}}, {"distance_Å": 1.4, "all_electrons_eV": 71.82, "VASP_eV": {"La_s and Tl at 400 eV": 27.1, "La and Tl_d at 400 eV": 74.63, "La_GW and Tl_sv_GW at 900 eV": 73.57}, "error_in_%": {"La_s and Tl at 400 eV": -62.3, "La and Tl_d at 400 eV": 3.9, "La_GW and Tl_sv_GW at 900 eV": 2.4}}, {"distance_Å": 1.5, "all_electrons_eV": 49.66, "VASP_eV": {"La_s and Tl at 400 eV": 22.74, "La and Tl_d at 400 eV": 53.09, "La_GW and Tl_sv_GW at 900 eV": 50.51}, "error_in_%": {"La_s and Tl at 400 eV": -54.2, "La and Tl_d at 400 eV": 6.9, "La_GW and Tl_sv_GW at 900 eV": 1.7}}, {"distance_Å": 1.6, "all_electrons_eV": 34.49, "VASP_eV": {"La_s and Tl at 400 eV": 19.19, "La and Tl_d at 400 eV": 36.75, "La_GW and Tl_sv_GW at 900 eV": 34.78}, "error_in_%": {"La_s and Tl at 400 eV": -44.4, "La and Tl_d at 400 eV": 6.6, "La_GW and Tl_sv_GW at 900 eV": 0.8}}, {"distance_Å": 1.8, "all_electrons_eV": 16.42, "VASP_eV": {"La_s and Tl at 400 eV": 13.26, "La and Tl_d at 400 eV": 16.9, "La_GW and Tl_sv_GW at 900 eV": 16.35}, "error_in_%": {"La_s and Tl at 400 eV": -19.2, "La and Tl_d at 400 eV": 2.9, "La_GW and Tl_sv_GW at 900 eV": -0.4}}, {"distance_Å": 2.0, "all_electrons_eV": 7.339, "VASP_eV": {"La_s and Tl at 400 eV": 7.833, "La and Tl_d at 400 eV": 7.411, "La_GW and Tl_sv_GW at 900 eV": 7.291}, "error_in_%": {"La_s and Tl at 400 eV": 6.7, "La and Tl_d at 400 eV": 1.0, "La_GW and Tl_sv_GW at 900 eV": -0.6}}, {"distance_Å": 2.2, "all_electrons_eV": 2.774, "VASP_eV": {"La_s and Tl at 400 eV": 3.527, "La and Tl_d at 400 eV": 2.812, "La_GW and Tl_sv_GW at 900 eV": 2.781}}, {"distance_Å": 2.4, "all_electrons_eV": 0.527, "VASP_eV": {"La_s and Tl at 400 eV": 0.956, "La and Tl_d at 400 eV": 0.579, "La_GW and Tl_sv_GW at 900 eV": 0.568}}]}, "notes_on_the_results": {"doubts": ["At 0.7 Å a coupled-cluster amplitude is over 0.25, so one determinant describes the pair poorly, and MP2 and CCSD(T) are less sure there."]}, "run_times": ["a free atom's levels in PySCF, in r²SCAN and then Hartree–Fock, to choose its frozen core, 2 runs (1 atoms): 9 to 38 s each on 16 vCPUs (AMD EPYC).", "all-electron runs of a free atom in PySCF: a search of its configurations in r²SCAN, and then LDA, PBE0, ωB97M-V, Hartree–Fock, MP2 and CCSD(T), 2 runs (1 atoms): 54 to 1,109 s each on 16 vCPUs (AMD EPYC, Intel Xeon).", "all-electron runs of the pair at each distance in PySCF: a search of its configurations in r²SCAN, and then LDA, PBE0, ωB97M-V, Hartree–Fock, MP2 and CCSD(T) (2 atoms): 20,325 s on 32 vCPUs (Intel Xeon).", "a search of the pair's configurations, in all-electron Hartree–Fock in PySCF (2 atoms): 24,041 s on 32 vCPUs (Intel Xeon).", "all-electron runs of a free atom in PySCF, from each high-spin filling of its s and d orbitals: r²SCAN, LDA, PBE0, ωB97M-V, Hartree–Fock, MP2 and CCSD(T) (1 atoms): 570 s on 16 vCPUs (AMD EPYC).", "all-electron r²SCAN single points without spin in PySCF, of the pair and its atoms (2 atoms): 677 s on 16 vCPUs (AMD EPYC)."]}